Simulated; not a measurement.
{"formula": "MnCu14Zn", "space_group": "Amm2", "property": "relaxed structure and formation energy", "method": {"name": "r²SCAN", "program": "dft", "known_error": "On magnetic metals in our tests, it missed measured formation enthalpies by 0.08 eV per atom and volumes by 2% on average. Its competing phases and elements may have used any of our builds. Put on one zero, their energies agreed within 0.13 meV per atom in nine of ten, but about one magnetic run in fifty ended in another state."}, "notes": ["A learned potential took the relaxation's first steps, and DFT finished it. No distortion of lower symmetry was looked for, except any that an order of spins or orbitals brings, so the crystal may be unstable against one.", "The hull is built from a list of measured and predicted phases of these elements, in the same method. Most of those were relaxed by a learned potential and then loosely by DFT, which in a few left the potential's cell as it was.", "In our tests the cohesive energies of 22 transition metals missed by 0.4 eV per atom on average, and a compound carries its elements' errors in proportion.", "The states at the Fermi level are averaged over about 0.1 eV.", "A label such as Cu1 counts that element's sites, in the structure's order.", "The formation energy is relative to antiferromagnetic δ-Mn (lower in r²SCAN than its usual form), fcc Cu and hcp Zn.", "Our list of phases has no other structure of this formula, so none was compared.", "A non-collinear magnetic order, of which none was calculated, may be lower.", "r²SCAN can give a metal moments that are too large, or that the real one lacks, and can choose the wrong order."], "structure": {"cell": {"a": 8.318, "b": 5.143, "c": 8.82}, "sites": [["Mn", "2a", 0, 0, 0], ["Cu", "2b", 0.5, 0, 0.1649], ["Cu", "2b", 0.5, 0, 0.664], ["Cu", "4c", 0.2494, 0, 0.3318], ["Cu", "4c", 0.2538, 0, 0.8316], ["Cu", "4d", 0, 0.2489, 0.7494], ["Cu", "4e", 0.5, 0.2486, 0.414], ["Cu", "8f", 0.2544, 0.25, 0.083], ["Zn", "2a", 0, 0, 0.501]], "relaxed_in": "r²SCAN", "before_relaxation": {"source": "a calculated one from the Alexandria database", "space_group": "Amm2", "cell": {"a": 8.379, "b": 5.226, "c": 8.948}, "sites": [["Mn", "2a", 0, 0, 0], ["Cu", "2b", 0.5, 0, 0.1652], ["Cu", "2b", 0.5, 0, 0.6643], ["Cu", "4c", 0.2502, 0, 0.332], ["Cu", "4c", 0.2529, 0, 0.8321], ["Cu", "4d", 0, 0.2495, 0.7498], ["Cu", "4e", 0.5, 0.2489, 0.4142], ["Cu", "8f", 0.2539, 0.2492, 0.0831], ["Zn", "2a", 0, 0, 0.501]]}}, "values": {"formation_energy_eV_per_atom": 0.0, "energy_above_hull_meV_per_atom": 30, "cohesive_energy_eV_per_atom": 3.7, "band_gap_eV": 0.0, "states_at_fermi_level_per_eV_per_atom": 0.32, "unenhanced_sommerfeld_coefficient_mJ_per_K2_per_mol_of_atoms": 0.75, "density_g_per_cm3": 8.89, "volume_Å3_per_atom": 11.79, "magnetic_order": "antiferromagnetic", "kind_of_order_is_decided_in_this_method": true, "net_moment_μB_per_formula_unit": 0.0, "dimensions_of_bonding": 3, "is_polar": true, "nearest_neighbours_Å": {"Cu–Cu": 2.52, "Cu–Zn": 2.54, "Mn–Cu": 2.55}, "neighbours": {"Mn": "10 Cu (4 at 2.55 and 6 at 2.58 Å) and 2 Zn at 2.57 Å [anticuboctahedron]", "Cu1, Cu2 and Cu6": "12 Cu at 2.52 to 2.59 Å [anticuboctahedron]", "Cu3": "11 Cu at 2.54 to 2.57 Å and 1 Zn at 2.56 Å [cuboctahedron]", "Cu4": "11 Cu at 2.53 to 2.57 Å and 1 Mn at 2.58 Å [cuboctahedron]", "Cu5": "2 Zn at 2.54 and 2.57 Å, 8 Cu at 2.55 to 2.58 Å and 2 Mn at 2.55 Å [anticuboctahedron]", "Cu7": "10 Cu at 2.52 to 2.58 Å, 1 Zn at 2.58 Å and 1 Mn at 2.58 Å [cuboctahedron]", "Zn": "10 Cu at 2.54 to 2.58 Å and 2 Mn at 2.57 Å [anticuboctahedron]"}, "lowest_mixture_of_other_formulas": [{"formula": "Cu", "share_of_atoms": 0.438}, {"formula": "MnCu4", "space_group": "I4/m", "share_of_atoms": 0.312, "formation_energy_eV_per_atom": -0.036, "structure_is_by_analogy": true}, {"formula": "Cu3Zn", "space_group": "Pm-3m", "share_of_atoms": 0.25, "formation_energy_eV_per_atom": -0.076, "structure_is_by_analogy": true}], "energy_above_that_mixture_meV_per_atom": 30}, "run_times": {"relaxation_and_ground_state": ["The learned potential PET-OMat, first guess at the structure, which DFT may not use (16 atoms): 6 s on 4 vCPUs (AMD EPYC).", "r²SCAN single point (16 atoms, 48 k-points, spin-polarised): 31 s on 4 vCPUs (Intel Xeon).", "r²SCAN single point, 9 runs (spin-polarised): from 28 s (16 atoms, 256 k-points, light settings) to 2.4 min (32 atoms, 128 k-points, light settings) on 16 vCPUs, summing to 14 min.", "r²SCAN relaxation, 3 runs (spin-polarised): from 78 s (16 atoms, 216 k-points, 5 steps) to 3.6 min (16 atoms, 1,200 k-points, 4 steps) on 16 vCPUs (Intel Xeon), summing to 8.0 min.", "r²SCAN single point with band energies, 2 runs (32 atoms, 384 k-points, bands at 110 k-points, spin-polarised): 7.2 to 21 min each on 16 vCPUs (Intel Xeon).", "Together these used 13 vCPU-hours."]}}